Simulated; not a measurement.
{"formula": "Cs8AuI3Br4", "space_group": "R-3m", "property": "relaxed structure and formation energy", "method": {"name": "r²SCAN+rVV10", "program": "our DFT code"}, "notes": ["A learned potential took the relaxation's first steps, and DFT finished it. No distortion of lower symmetry was looked for, except any that an order of spins or orbitals brings, so the crystal may be unstable against one.", "The values with spin–orbit coupling rest on a further run, with no atom moved. All the others leave it out. In our tests on six compounds, our DFT code and VASP differed by 0.01 eV per atom on average in the coupling's effect on the formation energy.", "The hull is built from a list of measured and predicted phases of these elements, in the same method. Most of those were relaxed by a learned potential and then loosely by DFT, which in a few left the potential's cell as it was.", "In our tests the cohesive energies of 22 transition metals missed by 0.4 eV per atom on average, and a compound carries its elements' errors in proportion.", "A label such as Cs1 counts that element's sites, in the structure's order.", "The formation energy is relative to bcc Cs, fcc Au, solid I₂ and solid Br₂.", "Our list of phases has no other structure of this formula, so none was compared.", "In our tests on compounds of Rh, Ir, Pd, Pt or Au with oxygen or a halogen, the gap in r²SCAN+rVV10 was typically 30 to 50% narrower than HSE06's, which may itself be too wide."], "caution": "Some of these results are doubtful; see the notes after them.", "values": {"formation_energy_eV_per_atom": -1.689, "energy_above_hull_meV_per_atom": 56, "cohesive_energy_eV_per_atom": 2.96, "band_gap_eV": 3.96, "density_g_per_cm3": 4.04, "volume_Å3_per_atom": 50.42, "magnetic_order": "none", "formation_energy_with_spin_orbit_eV_per_atom": -1.675, "band_gap_with_spin_orbit_eV": 3.88, "dimensions_of_bonding": 3, "is_polar": false, "nearest_neighbours_Å": {"Cs–Br": 3.61, "Cs–Au": 3.7, "Cs–I": 3.78}, "neighbours": {"Cs1": "3 Br at 3.61 Å and 3 I at 3.79 Å [CsBr₃I₃ octahedron]", "Cs2": "3 Br (2 at 3.61 and 1 at 3.69 Å), 1 Au at 3.70 Å and 2 I at 3.78 Å", "Au": "6 Cs at 3.70 Å [octahedron]", "I": "6 Cs (4 at 3.78 and 2 at 3.79 Å)", "Br1": "6 Cs at 3.69 Å", "Br2": "6 Cs at 3.61 Å"}, "lowest_mixture_of_other_formulas": [{"formula": "CsBr", "space_group": "Pm-3m", "share_of_atoms": 0.5, "formation_energy_eV_per_atom": -2.06, "structure_is_from": "the Materials Project"}, {"formula": "CsI", "space_group": "Pm-3m", "share_of_atoms": 0.375, "formation_energy_eV_per_atom": -1.802, "structure_is_from": "the Materials Project"}, {"formula": "CsAu", "space_group": "Cmcm", "share_of_atoms": 0.125, "formation_energy_eV_per_atom": -0.321, "structure_is_from": "Alexandria"}], "energy_above_that_mixture_meV_per_atom": 56}, "structure": {"cell": {"a": 10.441, "c": 25.637}, "sites": [["Cs", "6c", 0, 0, 0.2438], ["Cs", "18h", 0.1628, 0.8372, 0.0873], ["Au", "3a", 0, 0, 0], ["I", "9e", 0.5, 0, 0], ["Br", "3b", 0, 0, 0.5], ["Br", "9d", 0.5, 0, 0.5]], "relaxed_in": "r²SCAN+rVV10", "before_relaxation": {"source": "a calculated one from the Alexandria database", "space_group": "R-3m", "cell": {"a": 10.687, "c": 26.297}, "sites": [["Cs", "6c", 0, 0, 0.2447], ["Cs", "18h", 0.164, 0.836, 0.0872], ["Au", "3a", 0, 0, 0], ["I", "9e", 0.5, 0, 0], ["Br", "3b", 0, 0, 0.5], ["Br", "9d", 0.5, 0, 0.5]]}}, "notes_on_the_results": {"notes": ["The CsAu in the mixture lies 4 meV per atom below a measured form, which is in space group Pm-3m (COD 1517937).", "No moments survive from a start with parallel spins.", "Whether the band gap is direct is left open, since the calculated cell is nearly 4 copies of a smaller one, whose bands it folds together."], "on_the_method": {"known_error": "On compounds with a large volume per atom in our tests, it missed measured formation enthalpies by 0.06 eV per atom and volumes by 1.7% on average. Its competing phases and elements may have used any of our builds. Put on one zero, their energies agreed within 0.13 meV per atom in nine of ten, but about one magnetic run in fifty ended in another state."}}, "run_times": {"relaxation_and_ground_state": ["The learned potential PET-MAD, first guess at the structure, which DFT may not use (16 atoms): 16 s on 4 vCPUs (AMD EPYC).", "Our DFT code, r²SCAN+rVV10 single point, 2 runs (16 atoms): 15 s (2×2×2 k-mesh) and 20 s (16 k-points, spin-polarised) on 4 vCPUs (Intel Xeon).", "Our DFT code, r²SCAN+rVV10 relaxation, 2 runs (16 atoms): 12 s (16 k-points, 5 steps) and 24 s (4×4×4 k-mesh, 2 steps) on 16 vCPUs (Intel Xeon).", "Our DFT code, r²SCAN+rVV10 single point with band energies (16 atoms, 16 k-points, bands at 13 k-points): 12 s on 16 vCPUs (Intel Xeon).", "Our DFT code, r²SCAN+rVV10 single point with band energies (16 atoms, 16 k-points, bands at 8 k-points): 13 s on 4 vCPUs (AMD EPYC).", "Our DFT code, r²SCAN+rVV10+SOC single point with band energies (16 atoms, 2×2×2 k-mesh, bands at 6 k-points): 26 s on 16 vCPUs (Intel Xeon).", "Together these used 24 vCPU-minutes."]}}